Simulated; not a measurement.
{"film": "amorphous Ga–Zn oxide (Ga:Zn = 1:2)", "defect": "an oxygen vacancy", "method": "Plane-wave PAW DFT in VASP 6.6.1, with the potentials In_d, Ga_d_GW, Zn, O and H, at 450 eV, in a periodic amorphous cell of about 72 metal atoms, made self-consistent at the one k-point (¼, ¼, ¼). Each run begins with a rough one in PBEsol, which in a charged cell gives a BRMIX warning, as it starts from neutral atoms. Every run is a single point at a structure that r²SCAN relaxed in our DFT code, in a cell that a learned potential had quenched. A defect's structure is a minimum from a search about one site. It needn't be the lowest there, nor its charge the stable one. The cell has one defect for about 100 O, and a uniform background cancels any charge. Its O are matched to the perfect film's by the least movement, which also names any vacant site, and a distance from the defect is from the nearest of that site and its H. The O K edge is the absorption of X-rays by one O's 1s electron, in the dipole approximation, as the mean of three polarisations. The cell is made self-consistent, without spin, with a whole 1s electron or half of one taken from that O and from the cell, in the meta-GGA r²SCAN or LAK. With that density held, the empty levels are found at four special k-points. A line's energy is its level, plus the cost in total energy of the whole hole in the same functional, plus one constant for each method, which puts crystalline ZnO's highest peak at 537.6 eV, the median of seven published spectra, which span 1.1 eV. Lines are Gaussians, 1 eV wide at half height, and there are no vibrations or excitations of a second electron. Everything is for 528 to 548 eV. The edge is where the cross-section first reaches 0.25 Mb, the mean energy is weighted by it, and a peak is a maximum that stands out by 3% of the highest. An initial-state shift is the depth of r²SCAN's 1s level with no hole, less the mean in the perfect cell. For that, the levels of the half of the atoms that lie furthest from the defect are aligned with the perfect cell's. The O is the hydroxyl's, or at a vacancy the one within 4 Å whose level the vacancy changes most, up or down. It's compared with the O at the same site of the perfect film. A film's spectrum would be the mean over all its O. In, Ga and Zn count as bonded to O within 2.65, 2.35 and 2.5 Å, and to H within 2.45, 2.2 and 2.25, and H to O within 1.3. Sites with no such form, which can be most of them, give no value. Two sites that lead to one form count once, and a quantity is over those that have it in all its methods.", "film's_making": "The film is modelled by 7 cubic, periodic and stoichiometric cells of 156 atoms, with no surface and no hydrogen of their own. A learned potential cooled each from a melt, at 30 K/ps from 1,900 to 700 K, at no pressure. Most compositions were cooled more slowly, but those like this one then tend to crystallise. 1 more of this film's cells was dropped for beginning to crystallise. r²SCAN relaxed the cells to zero pressure, though a cube keeps a shear stress of about 1 GPa, and aged them: it put a vacancy (neutral, and +2) or a proton at each O, or a hydride beside each metal atom, relaxed, undid that and relaxed again, and kept any form that was over 0.04 eV lower with no O–O or metal–metal bond. A wider search can still find lower ones. A sputtered or ALD film isn't made so, and its structure may differ.", "known_errors": "At three sites in r²SCAN with a whole hole, a 3×3×3 mesh in place of the four k-points changed the cross-section by 1% on average, and moved the edge and peaks by at most 0.1 eV, though a faint peak can come or go. No larger cell was tried, and no second code has repeated a spectrum.", "lab_check": "Six measured peaks of crystalline β-Ga₂O₃, In₂O₃ and Mg(OH)₂ were compared with our nearest ones. On the scale that we had fixed beforehand, from the highest peaks of ZnO and MgO, r²SCAN's with a whole hole were 1.0 eV off on average, or 30% of the peaks' spacing, which misses our bar of 15%. That matched different peaks of MgO, so after seeing the spectra we set the scale here on ZnO alone. On it the miss is 0.5 eV (15%) with a whole hole in either functional, which is no fresh test. Half a hole does as well on the oxides, but gives no separate first peak in the hydroxide. The heights weren't checked, and we found no measured spectrum of a film like these or of a defect.", "summary_of": "O K edges", "density_g/cm³": 5.14, "cells": 7, "the change from the perfect film in the edge of the most changed O within 4 Å at charge +2, in eV": {"values": 31, "how_many_of_those_are_of_a_form_that": {"lies over another that a wider search found at its site": 6, "leaves a lasting rearrangement of the film": 18}, "mean": {"r²SCAN, whole hole": -0.08, "r²SCAN, half a hole": -0.12, "LAK, whole hole": -0.14}, "standard_deviation": {"r²SCAN, whole hole": 0.47, "r²SCAN, half a hole": 0.44, "LAK, whole hole": 0.47}, "least": {"r²SCAN, whole hole": -1.3, "r²SCAN, half a hole": -1.1, "LAK, whole hole": -1.32}, "most": {"r²SCAN, whole hole": 0.87, "r²SCAN, half a hole": 0.79, "LAK, whole hole": 0.88}, "mean_by_the_atom's_neighbours,_or_for_a_hydroxyl's_H_by_its_O's": {"Ga2Zn (5 values)": {"r²SCAN, whole hole": 0.09, "r²SCAN, half a hole": 0.02, "LAK, whole hole": 0.06}, "Ga2Zn2 (4 values)": {"r²SCAN, whole hole": 0.1, "r²SCAN, half a hole": -0.01, "LAK, whole hole": 0.04}, "GaZn2 (6 values)": {"r²SCAN, whole hole": -0.48, "r²SCAN, half a hole": -0.42, "LAK, whole hole": -0.54}, "GaZn3 (10 values)": {"r²SCAN, whole hole": 0.02, "r²SCAN, half a hole": -0.02, "LAK, whole hole": -0.05}}}, "the change from the perfect film in the edge of the most changed O within 4 Å at charge 0, in eV": {"values": 28, "how_many_of_those_are_of_a_form_that": {"leaves a lasting rearrangement of the film": 7}, "mean": {"r²SCAN, whole hole": -0.31, "r²SCAN, half a hole": -0.44, "LAK, whole hole": -0.3}, "standard_deviation": {"r²SCAN, whole hole": 0.33, "r²SCAN, half a hole": 0.39, "LAK, whole hole": 0.31}, "least": {"r²SCAN, whole hole": -1.02, "r²SCAN, half a hole": -1.38, "LAK, whole hole": -1.06}, "most": {"r²SCAN, whole hole": 0.42, "r²SCAN, half a hole": 0.36, "LAK, whole hole": 0.41}, "mean_by_the_atom's_neighbours,_or_for_a_hydroxyl's_H_by_its_O's": {"Ga2Zn (6 values)": {"r²SCAN, whole hole": -0.4, "r²SCAN, half a hole": -0.51, "LAK, whole hole": -0.39}, "GaZn2 (5 values)": {"r²SCAN, whole hole": -0.32, "r²SCAN, half a hole": -0.38, "LAK, whole hole": -0.34}, "GaZn3 (5 values)": {"r²SCAN, whole hole": -0.53, "r²SCAN, half a hole": -0.75, "LAK, whole hole": -0.48}, "Zn4 (8 values)": {"r²SCAN, whole hole": -0.15, "r²SCAN, half a hole": -0.26, "LAK, whole hole": -0.15}}}, "the change from the perfect film in the mean energy of the most changed O within 4 Å at charge +2, in eV": {"values": 31, "how_many_of_those_are_of_a_form_that": {"lies over another that a wider search found at its site": 6, "leaves a lasting rearrangement of the film": 18}, "mean": {"r²SCAN, whole hole": -0.05, "r²SCAN, half a hole": -0.09, "LAK, whole hole": -0.08}, "standard_deviation": {"r²SCAN, whole hole": 0.25, "r²SCAN, half a hole": 0.26, "LAK, whole hole": 0.25}, "least": {"r²SCAN, whole hole": -0.74, "r²SCAN, half a hole": -0.73, "LAK, whole hole": -0.76}, "most": {"r²SCAN, whole hole": 0.55, "r²SCAN, half a hole": 0.51, "LAK, whole hole": 0.5}, "mean_by_the_atom's_neighbours,_or_for_a_hydroxyl's_H_by_its_O's": {"Ga2Zn (5 values)": {"r²SCAN, whole hole": -0.06, "r²SCAN, half a hole": -0.07, "LAK, whole hole": -0.09}, "Ga2Zn2 (4 values)": {"r²SCAN, whole hole": -0.08, "r²SCAN, half a hole": -0.14, "LAK, whole hole": -0.09}, "GaZn2 (6 values)": {"r²SCAN, whole hole": -0.07, "r²SCAN, half a hole": -0.14, "LAK, whole hole": -0.11}, "GaZn3 (10 values)": {"r²SCAN, whole hole": -0.14, "r²SCAN, half a hole": -0.14, "LAK, whole hole": -0.16}}}, "the change from the perfect film in the mean energy of the most changed O within 4 Å at charge 0, in eV": {"values": 28, "how_many_of_those_are_of_a_form_that": {"leaves a lasting rearrangement of the film": 7}, "mean": {"r²SCAN, whole hole": 0.0, "r²SCAN, half a hole": -0.08, "LAK, whole hole": 0.0}, "standard_deviation": {"r²SCAN, whole hole": 0.17, "r²SCAN, half a hole": 0.21, "LAK, whole hole": 0.16}, "least": {"r²SCAN, whole hole": -0.34, "r²SCAN, half a hole": -0.49, "LAK, whole hole": -0.36}, "most": {"r²SCAN, whole hole": 0.45, "r²SCAN, half a hole": 0.55, "LAK, whole hole": 0.41}, "mean_by_the_atom's_neighbours,_or_for_a_hydroxyl's_H_by_its_O's": {"Ga2Zn (6 values)": {"r²SCAN, whole hole": -0.03, "r²SCAN, half a hole": -0.12, "LAK, whole hole": -0.03}, "GaZn2 (5 values)": {"r²SCAN, whole hole": 0.15, "r²SCAN, half a hole": 0.13, "LAK, whole hole": 0.14}, "GaZn3 (5 values)": {"r²SCAN, whole hole": -0.02, "r²SCAN, half a hole": -0.14, "LAK, whole hole": -0.02}, "Zn4 (8 values)": {"r²SCAN, whole hole": -0.01, "r²SCAN, half a hole": -0.08, "LAK, whole hole": -0.01}}}, "the edge of the most changed O within 4 Å at charge +2, in eV": {"values": 31, "how_many_of_those_are_of_a_form_that": {"lies over another that a wider search found at its site": 6, "leaves a lasting rearrangement of the film": 18}, "mean": {"r²SCAN, whole hole": 532.19, "r²SCAN, half a hole": 532.14, "LAK, whole hole": 532.03}, "standard_deviation": {"r²SCAN, whole hole": 0.49, "r²SCAN, half a hole": 0.49, "LAK, whole hole": 0.51}, "least": {"r²SCAN, whole hole": 530.85, "r²SCAN, half a hole": 531.09, "LAK, whole hole": 530.7}, "most": {"r²SCAN, whole hole": 533.05, "r²SCAN, half a hole": 533.07, "LAK, whole hole": 532.95}, "mean_by_the_atom's_neighbours,_or_for_a_hydroxyl's_H_by_its_O's": {"Ga2Zn (5 values)": {"r²SCAN, whole hole": 532.42, "r²SCAN, half a hole": 532.4, "LAK, whole hole": 532.3}, "Ga2Zn2 (4 values)": {"r²SCAN, whole hole": 532.59, "r²SCAN, half a hole": 532.55, "LAK, whole hole": 532.46}, "GaZn2 (6 values)": {"r²SCAN, whole hole": 531.77, "r²SCAN, half a hole": 531.79, "LAK, whole hole": 531.6}, "GaZn3 (10 values)": {"r²SCAN, whole hole": 532.25, "r²SCAN, half a hole": 532.15, "LAK, whole hole": 532.07}}}, "the edge of the most changed O within 4 Å at charge 0, in eV": {"values": 28, "how_many_of_those_are_of_a_form_that": {"leaves a lasting rearrangement of the film": 7}, "mean": {"r²SCAN, whole hole": 532.08, "r²SCAN, half a hole": 531.94, "LAK, whole hole": 532.0}, "standard_deviation": {"r²SCAN, whole hole": 0.47, "r²SCAN, half a hole": 0.55, "LAK, whole hole": 0.5}, "least": {"r²SCAN, whole hole": 531.26, "r²SCAN, half a hole": 530.99, "LAK, whole hole": 531.07}, "most": {"r²SCAN, whole hole": 533.33, "r²SCAN, half a hole": 533.29, "LAK, whole hole": 533.29}, "mean_by_the_atom's_neighbours,_or_for_a_hydroxyl's_H_by_its_O's": {"Ga2Zn (6 values)": {"r²SCAN, whole hole": 532.45, "r²SCAN, half a hole": 532.38, "LAK, whole hole": 532.38}, "GaZn2 (5 values)": {"r²SCAN, whole hole": 532.12, "r²SCAN, half a hole": 532.07, "LAK, whole hole": 532.0}, "GaZn3 (5 values)": {"r²SCAN, whole hole": 531.8, "r²SCAN, half a hole": 531.53, "LAK, whole hole": 531.8}, "Zn4 (8 values)": {"r²SCAN, whole hole": 531.86, "r²SCAN, half a hole": 531.66, "LAK, whole hole": 531.75}}}, "the mean energy of the most changed O within 4 Å at charge +2, in eV": {"values": 31, "how_many_of_those_are_of_a_form_that": {"lies over another that a wider search found at its site": 6, "leaves a lasting rearrangement of the film": 18}, "mean": {"r²SCAN, whole hole": 538.62, "r²SCAN, half a hole": 538.93, "LAK, whole hole": 538.55}, "standard_deviation": {"r²SCAN, whole hole": 0.22, "r²SCAN, half a hole": 0.25, "LAK, whole hole": 0.23}, "least": {"r²SCAN, whole hole": 538.13, "LAK, whole hole": 538.05}, "most": {"r²SCAN, whole hole": 539.08, "r²SCAN, half a hole": 539.54, "LAK, whole hole": 539.02}, "mean_by_the_atom's_neighbours,_or_for_a_hydroxyl's_H_by_its_O's": {"Ga2Zn (5 values)": {"r²SCAN, whole hole": 538.72, "r²SCAN, half a hole": 539.06, "LAK, whole hole": 538.65}, "Ga2Zn2 (4 values)": {"r²SCAN, whole hole": 538.67, "r²SCAN, half a hole": 539.02, "LAK, whole hole": 538.62}, "GaZn2 (6 values)": {"r²SCAN, whole hole": 538.57, "r²SCAN, half a hole": 538.84, "LAK, whole hole": 538.47}, "GaZn3 (10 values)": {"r²SCAN, whole hole": 538.52, "r²SCAN, half a hole": 538.83, "LAK, whole hole": 538.45}}}, "the mean energy of the most changed O within 4 Å at charge 0, in eV": {"values": 28, "how_many_of_those_are_of_a_form_that": {"leaves a lasting rearrangement of the film": 7}, "mean": {"r²SCAN, whole hole": 538.66, "r²SCAN, half a hole": 538.93, "LAK, whole hole": 538.61}, "standard_deviation": {"r²SCAN, whole hole": 0.19, "r²SCAN, half a hole": 0.21, "LAK, whole hole": 0.19}, "most": {"r²SCAN, whole hole": 539.09, "r²SCAN, half a hole": 539.41, "LAK, whole hole": 539.05}, "mean_by_the_atom's_neighbours,_or_for_a_hydroxyl's_H_by_its_O's": {"Ga2Zn (6 values)": {"r²SCAN, whole hole": 538.67, "r²SCAN, half a hole": 539.02, "LAK, whole hole": 538.63}, "GaZn2 (5 values)": {"r²SCAN, whole hole": 538.63, "r²SCAN, half a hole": 538.93, "LAK, whole hole": 538.56}, "GaZn3 (5 values)": {"r²SCAN, whole hole": 538.68, "r²SCAN, half a hole": 538.95, "LAK, whole hole": 538.66}, "Zn4 (8 values)": {"r²SCAN, whole hole": 538.67, "r²SCAN, half a hole": 538.87, "LAK, whole hole": 538.6}}}}